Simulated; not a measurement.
{"material": "amorphous Hf₇₄Al₂₆ oxynitride with 34% N", "nominal_atomic_percent": {"Al": 10.01, "Hf": 28.48, "N": 20.91, "O": 40.6}, "how_its_cells_were_made": "The learned potential PET-MAD-S 1.6 cooled 6 melts of about 100 atoms (starting temperature 4200 to 4500 K) at 93 to 98 K/ps, with its pressure corrected to DFT's, to 45% of their starting temperature, and then to 300 K in a few ps. VASP, in r²SCAN+rVV10 without spin, then relaxed each glass's atoms and volume at 0 K. Springs kept the hot anions from pairing. So fast a quench leaves more disorder than a real glass has, and the composition may really crystallise or unmix.", "cell": "Number 5 of 6. One cell's values scatter about the glass's.", "atoms_in_the_cell": {"Al": 10, "Hf": 28, "N": 20, "O": 41}, "structure": {"method": "A learned potential's quench, last relaxed in r²SCAN+rVV10 by our DFT code.", "cubic_cell_side_angstrom": 10.609, "positions_angstrom": {"Al": [[5.01, 9.0, 1.63], [7.92, 8.17, 8.46], [0.78, 3.47, 1.09], [10.15, 5.83, 8.2], [6.0, 1.43, 7.72], [4.93, 1.28, 2.39], [10.09, 8.5, 10.03], [1.14, 1.86, 3.47], [9.09, 1.18, 6.53], [10.45, 0.75, 1.34]], "Hf": [[3.16, 2.36, 10.11], [8.38, 8.49, 2.14], [3.69, 4.21, 2.53], [2.3, 5.11, 6.54], [7.43, 9.66, 5.54], [5.65, 6.7, 0.31], [9.53, 2.59, 9.13], [7.47, 0.23, 0.05], [9.37, 7.15, 5.05], [6.41, 3.36, 0.59], [1.82, 8.34, 7.1], [0.82, 9.55, 4.17], [0.55, 6.82, 2.29], [7.96, 4.29, 6.14], [5.63, 4.58, 8.43], [2.38, 1.55, 6.63], [3.35, 7.33, 3.84], [9.29, 4.23, 3.15], [2.33, 9.36, 1.08], [1.1, 0.23, 9.1], [5.3, 7.18, 6.94], [8.72, 5.72, 0.36], [2.45, 6.06, 9.89], [6.28, 6.28, 3.46], [8.25, 1.25, 3.37], [4.62, 3.37, 5.52], [4.53, 10.54, 5.03], [4.19, 9.66, 8.98]], "N": [[9.67, 7.54, 0.9], [4.08, 8.53, 0.08], [1.93, 8.4, 2.84], [5.1, 4.57, 3.92], [4.88, 7.4, 2.42], [10.02, 8.24, 3.41], [8.81, 10.6, 1.68], [0.34, 1.98, 10.6], [2.94, 0.35, 10.23], [6.89, 5.08, 9.98], [4.46, 1.36, 6.55], [9.11, 0.2, 4.93], [2.57, 3.36, 5.54], [10.35, 4.93, 1.46], [1.37, 6.09, 8.18], [2.45, 10.26, 7.63], [7.33, 6.66, 1.65], [10.05, 2.3, 2.84], [7.76, 2.17, 9.93], [4.25, 5.1, 6.89]], "O": [[10.49, 5.71, 4.0], [10.19, 0.92, 7.93], [7.81, 4.05, 1.79], [2.48, 5.79, 2.79], [4.12, 10.32, 2.35], [2.22, 4.2, 0.1], [6.23, 7.86, 8.82], [9.15, 2.92, 7.01], [7.58, 8.07, 4.14], [8.18, 8.18, 6.71], [7.44, 0.64, 6.97], [9.57, 5.59, 6.57], [4.36, 2.52, 1.25], [5.81, 0.25, 9.12], [9.73, 4.54, 9.31], [9.17, 7.04, 9.06], [2.93, 9.27, 5.03], [8.0, 2.98, 4.5], [6.58, 1.48, 1.77], [6.37, 0.05, 4.09], [4.95, 2.85, 9.28], [1.97, 3.0, 2.41], [6.34, 3.15, 6.99], [4.36, 5.85, 9.47], [1.19, 0.32, 2.47], [4.99, 4.94, 1.19], [2.02, 2.35, 8.4], [2.33, 6.78, 5.57], [0.6, 8.81, 8.67], [5.14, 7.17, 4.99], [0.26, 8.44, 5.84], [5.53, 9.35, 6.38], [4.36, 1.83, 3.94], [6.6, 9.26, 1.05], [1.62, 7.42, 0.42], [0.45, 9.88, 0.26], [3.67, 7.9, 7.89], [8.01, 5.52, 4.47], [1.31, 0.93, 4.98], [6.81, 5.72, 7.1], [8.56, 9.47, 9.53]]}}, "density": {"method": "The volume that VASP's r²SCAN+rVV10 gave after the learned potential's quench.", "known_error": "It was 4% from the measured density (root mean square) in 45 oxide glasses and dense films.", "g_per_cm3": 8.63}, "thermal_conductivity": {"method": "Calculated by the harmonic theory of Allen and Feldman, in r²SCAN+rVV10 without spin, by our plane-wave PAW DFT code. That relaxed the cell's atoms again at its volume, to 0.003 eV/Å, and found its force constants by perturbation theory, at 500 eV and Γ. They were interpolated to 4×4×4 wavevectors, with the long-ranged forces of the Born charges. A mode's diffusivity sums its couplings to the others by the heat flux, and we gave that sum's delta function a Gaussian's standard deviation of 1.2 meV, which is four spacings of the lower half of the modes. The modes have Bose–Einstein statistics, and the structure is frozen at every temperature. Anharmonicity, the long free paths of sound waves, any electrons' heat and a film's interfaces are left out.", "known_error": "It usually reads low, and it failed its check on films. For about 55 bulk oxide glasses at room temperature, it gave a median 0.8 of the measured value, and 0.65 to 1.1 for eight in ten. About a quarter of those were measured as diffusivities, which we multiplied by our own heat capacities. For 19 oxide and nitride films the median was 0.8 too, but that range was 0.5 to 1.6, and it predicted the changes between one laboratory's films no better than assuming none. In–Zn and In–Ga–Zn oxides read 0.45 to 0.75, and no oxide of Hf or Zr could be checked. Other temperatures are nearly unchecked, and the cold values can be much lower still, as Si₃N₄'s was at 100 K.", "at_300_k_w_per_m_k": 0.824, "along_x_y_and_z_at_300_k_w_per_m_k": [0.761, 0.89, 0.821], "by_temperature_w_per_m_k": {"100 K": 0.387, "150 K": 0.54, "200 K": 0.662, "250 K": 0.755, "300 K": 0.824, "400 K": 0.914, "500 K": 0.966, "600 K": 0.997}}, "dielectric_response": {"method": "Perturbation theory in r²SCAN+rVV10 by our DFT code, on a shifted 2×2×2 mesh, with the ions' part from the harmonic modes at Γ. One soft mode can dominate that part in a cell.", "known_error": "These weren't themselves checked against measurements. In 356 oxide cells both constants were a median 2% above those of a method in VASP, whose static constant erred by about 25% against measured oxides. That one was 1.6 to 1.8 times too high for five of nine films with much La or Zr, and only 0.4 to 0.6 of the four highest measured constants, those of Nb₂O₅, SrTa₂O₆, LaLuO₃ and a bismuth borate.", "electronic_dielectric_constant": 4.99, "static_dielectric_constant": 24.0, "mean_born_charges_e": {"Al": 3.02, "Hf": 4.74, "N": -3.05, "O": -2.49}}, "run_times": ["r²SCAN+rVV10 relaxation, perturbation theory with a field and Allen–Feldman sums in our DFT code (99 atoms): 710 s on 16 vCPUs (AMD EPYC)."]}